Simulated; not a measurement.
{"formula": "BiScIrO6", "space_group": "P-31c", "property": "band gap and magnetic moments under pressure", "method": {"name": "r²SCAN, from cells of slightly less and more volume with the shape and atoms relaxed, at 0 K", "program": "dft", "known_error": "In our tests of r²SCAN on nine mostly stiff crystals without moments, the gap's dE/d ln V was on average 1.0 eV from the measured one and its dE/dP 7 meV per GPa, though a soft crystal's error per GPa can be many times that, and those tests say nothing of a magnet's slopes."}, "notes": ["The remaining notes are on the crystal's structure and ground state.", "The magnetic orders were compared without spin–orbit coupling, which is strong on Ir, and can change which is lowest.", "r²SCAN can choose the wrong magnetic order, or give one to a crystal that really has none."], "caution": "Some of these results are doubtful; see the notes after them.", "structure": {"cell": {"a": 5.291, "c": 9.725}, "sites": [["Bi", "2b", 0, 0, 0], ["Sc", "2c", "1/3", "2/3", 0.25], ["Ir", "2d", "2/3", "1/3", 0.25], ["O", "12i", 0.0223, 0.3736, 0.6384]], "relaxed_in": "r²SCAN", "starting_structure": "a calculated one from the Alexandria database"}, "values": {"gap_slope_with_pressure_meV_per_GPa": null, "gap_slope_with_log_volume_eV": null, "least_direct_gap_slope_with_log_volume_eV": null, "log_moment_slope_with_log_volume": 1.06, "hydrostatic_bulk_modulus_GPa": 119}, "ground_state": {"method": "r²SCAN", "program": "dft", "energy_above_hull_meV_per_atom": 39, "band_gap_eV": 0.06, "band_gap_with_spin_orbit_eV": 0.0, "magnetic_order": "antiferromagnetic"}, "notes_on_the_results": {"notes": ["With 1% less and more volume (steps of 0.01 in ln V), and the shape and atoms relaxed, in the same magnetic order, the pressure changes by +1.20 and −1.18 GPa, which is a bulk modulus of 119 GPa. Each 1% of volume changes a by 0.19% and c by 0.62%.", "The r²SCAN gap falls under 0.05 eV, which counts as none, when squeezed, so no slope is given. From the squeezed cell to the stretched one, the conduction bands begin −0.014, 0.059 and 0.128 eV above the top of the valence bands.", "The integral of the spin density's size, which is 0.29 μB per atom, changes by −1.14% when squeezed and by +0.98% when stretched, so d ln m/d ln V is 1.06.", "Spin–orbit coupling closes the gap in r²SCAN, so these values, which leave it out, may be far off.", "The remaining notes are on the crystal's structure and ground state.", "Without a U, the gap in r²SCAN of a compound with moments on an open d shell can be several times too narrow."]}, "run_times": {"this_property": ["r²SCAN relaxation in a fixed cell, 7 runs (36 atoms, 180 k-points, spin-polarised): from 85 s (1 step) to 2.5 min (5 steps) on 16 vCPUs (AMD EPYC), summing to 14 min.", "r²SCAN single point with band energies, 3 runs (36 atoms, 180 k-points, spin-polarised): from 99 s (bands at 94 k-points) to 2.6 min (bands at 175 k-points) on 16 vCPUs (AMD EPYC), summing to 6.3 min.", "Together these used 5.4 vCPU-hours."]}}